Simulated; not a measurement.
{"formula": "Sr2NiIr3As4", "space_group": "P-4m2", "property": "electric field gradients and quadrupole couplings", "method": {"name": "r²SCAN", "program": "our DFT code", "known_error": "In our tests on 74 crystals, 83 quadrupole couplings of various elements lay typically 10% from the measured ones, and within 25% four times in five, though small ones can be far off."}, "notes": ["The gradients are for atoms at rest. Vzz is the tensor's principal value of largest size. A coupling is the size of eQVzz/h, for the isotope's tabulated quadrupole moment Q (Stone, IAEA, INDC(NDS)-0833, 2021). A site's number counts its element's sites in the structure's order. The gradients are calculated with harder PAW data than usual, which can change the gradients at elements other than Ir by about a tenth.", "Spin–orbit coupling is left out, which can move the gradients at and beside Ir. In our tests it moved some heavy elements' by next to nothing, and Bi's in Bi₂Se₃ by over half."], "caution": "Some of these results are doubtful; see the notes after them.", "structure": {"cell": {"a": 4.374, "c": 9.755}, "sites": [["Sr", "2g", 0, 0.5, 0.2533], ["Ni", "1a", 0, 0, 0], ["Ir", "1b", 0.5, 0.5, 0], ["Ir", "2g", 0, 0.5, 0.6167], ["As", "1c", 0.5, 0.5, 0.5], ["As", "1d", 0, 0, 0.5], ["As", "2g", 0, 0.5, 0.8738]], "relaxed_in": "r²SCAN", "starting_structure": "a calculated one from the Alexandria database"}, "values": {"sites": {"Sr": {"Vzz_1e21_V_per_m2": -1.15, "asymmetry": 0.0, "isotope": "87Sr", "quadrupole_coupling_size_MHz": 8.46, "highest_NQR_line_MHz": 1.41}, "Ni": {"Vzz_1e21_V_per_m2": 1.12, "asymmetry": 0.0, "isotope": "61Ni", "quadrupole_coupling_size_MHz": 4.4, "highest_NQR_line_MHz": 2.2}, "As1": {"Vzz_1e21_V_per_m2": -7.84, "asymmetry": 0.0, "isotope": "75As", "quadrupole_coupling_size_MHz": 58.9, "highest_NQR_line_MHz": 29.5}, "As2": {"Vzz_1e21_V_per_m2": -8.02, "asymmetry": 0.0, "isotope": "75As", "quadrupole_coupling_size_MHz": 60.3, "highest_NQR_line_MHz": 30.2}, "As3": {"Vzz_1e21_V_per_m2": -0.33, "asymmetry": 0.97, "isotope": "75As", "quadrupole_coupling_size_MHz": 2.48, "highest_NQR_line_MHz": 1.42}}}, "ground_state": {"method": "r²SCAN", "program": "our DFT code", "energy_above_hull_meV_per_atom": 81, "magnetic_order": "none"}, "notes_on_the_results": {"notes": ["At Ir1, a coarser mesh of k-points changes the gradient by 19%.", "By Löwdin's projections, Ir1's d orbitals hold 8.16 electrons, and dxy + dx²−y² − (dxz + dyz)/2 − dz² is −0.23, with z along the axis of Vzz; Ir2's d orbitals hold 8.10 electrons, and dxy + dx²−y² − (dxz + dyz)/2 − dz² is −0.18, with z along the axis of Vzz. These counts move charge from anions to cations, so they compare only between sites with like neighbours, and to about 0.03 electron. A positive imbalance makes Vzz more positive, but uneven p orbitals, which aren't counted, often outweigh it.", "The gradient at Ni, Ir1 and Ir2 is less sure than the known error says. In our repeats of gradients over 0.3 × 10²¹ V/m² that passed our other checks, our DFT code's and VASP's sizes differed by over a quarter at 17 of 48 sites of Ni and 12 of 44 of Ir, against 4% of all others.", "At Sr, Ni, As1, As2 and As3, a coarser mesh of k-points may change the gradient by up to a quarter, or by 0.04 × 10²¹ V/m² where it is small.", "Where the asymmetry is near 1, Vzz's sign and axis say little."]}, "run_times": {"this_property": ["Our DFT code, r²SCAN single point with electric field gradients (10 atoms, 2,028 k-points, 800 eV cutoff): 1.7 min on 16 vCPUs (AMD EPYC).", "Our DFT code, r²SCAN single point with electric field gradients (10 atoms, 1,024 k-points, 800 eV cutoff): 2.8 min on 4 vCPUs (AMD EPYC).", "Our DFT code, r²SCAN single point (10 atoms, 486 k-points): 34 s on 4 vCPUs (AMD EPYC).", "Together these used 41 vCPU-minutes."]}}